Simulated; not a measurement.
{"formula": "RuIn3", "space_group": "P4_2/mnm", "property": "Bader charges", "method": {"name": "r²SCAN, with Bader's analysis of the density", "program": "our DFT code", "known_error": "In our tests on over 100 crystals, our DFT code's and VASP's mean charges of an element differed by 0.01 e in the median, and by about 0.3 e at most, in perchlorates, where our DFT code's match a calculation with all the electrons."}, "notes": ["A Bader charge is not an oxidation state: in a salt it's usually smaller, and in an alloy it also counts how the atoms share the space.", "Our own script averages the atoms' charges, and gives any maximum of the density on a bond between two like atoms of a non-metal or metalloid to those atoms.", "The remaining notes are on the crystal's structure and ground state.", "In an intermetallic compound, boride, carbide or silicide of a transition metal, the gap in r²SCAN can be too wide as well as too narrow."], "structure": {"cell": {"a": 7.022, "c": 7.298}, "sites": [["Ru", "4f", 0.156, 0.156, 0], ["In", "4c", 0, 0.5, 0], ["In", "8j", 0.3448, 0.3448, 0.2636]], "relaxed_in": "r²SCAN", "starting_structure": "a calculated one from the Materials Project"}, "values": {"mean_charges_e": {"Ru": -0.85, "In": 0.28}, "mean_basin_volumes_Å3": {"Ru": 20.5, "In": 23.2}}, "ground_state": {"method": "r²SCAN", "program": "our DFT code", "energy_above_hull_meV_per_atom": 0, "magnetic_order": "none"}, "notes_on_the_results": {"notes": ["The remaining notes are on the crystal's structure and ground state.", "The crystal's relaxation began in space group P-4n2 with 16 atoms in the primitive cell, and ended within 0.03 Å of the higher symmetry of space group P4_2/mnm."]}, "run_times": {"this_property": ["Our DFT code, r²SCAN single point with Bader charges (16 atoms, 108 k-points): 28 s on 4 vCPUs (AMD EPYC)."]}}